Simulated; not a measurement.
{"formula": "MgSnN2", "space_group": "I-42d", "property": "large polarons", "method": {"name": "r²SCAN, by Fröhlich's model and Feynman's solution of it, from the band masses, the Born charges and the vibrations at Γ", "program": "dft", "known_error": "In our tests on six simple semiconductors and halides, the electrons' coupling lay within 20% of the value that follows from measurements in five (listed by Devreese, arXiv:cond-mat/0004497) and was half of it in CuCl (whose measured phonon we took from memory), and holes, edges of d or f bands and compounds of Pb, Bi or Po weren't tested."}, "notes": ["Spin–orbit coupling is left out. Where an edge is made of the levels of Sn, other than s levels, it can change that carrier's mass severalfold, and the other values change with the mass.", "Masses are in electron masses, at the polar phonons' energy from each band edge, and α is the Fröhlich coupling. The model leaves out short-range forces, which can trap a carrier whatever its α.", "The remaining notes are on the crystal's structure and ground state.", "The gap in r²SCAN is typically 20 to 30% too narrow, by our tests."], "caution": "Some of these results are doubtful; see the notes after them.", "values": {"electron_frohlich_coupling": 0.392, "electron_polaron_binding_meV": 32, "electron_polaron_mass_m_e": 0.2, "hole_frohlich_coupling": 1.17, "hole_polaron_binding_meV": 97, "hole_polaron_mass_m_e": 1.9, "mean_longitudinal_polar_phonon_meV": 82}, "structure": {"cell": {"a": 4.83, "c": 9.564}, "sites": [["Mg", "4a", 0, 0, 0], ["Sn", "4b", 0, 0, 0.5], ["N", "8d", 0.254, 0.25, 0.125]], "relaxed_in": "r²SCAN", "starting_structure": "a calculated one from the Open Quantum Materials Database"}, "ground_state": {"method": "r²SCAN", "program": "dft", "energy_above_hull_meV_per_atom": 21, "magnetic_order": "none"}, "notes_on_the_results": {"notes": ["ε∞ is 5.65 and ε₀ is 9.59, and 1/ε∞ − 1/ε₀, as a mean over directions, is 0.0726. The longitudinal polar modes that screen most lie between 72 and 87 meV.", "Electrons, at Γ: the conductivity mass is 0.18, and α uses ⟨√m⟩² = 0.17. Summed over the polar modes, α is 0.39, and with a mean phonon of 82 meV the length √(ħ/2mω) is 16.4 Å. The polaron is bound by 32.2 meV, and its mass is 0.20.", "Holes, at Γ: the conductivity mass is 1.5, and α uses ⟨√m⟩² = 1.6, over 3 bands. Summed over the polar modes, α is 1.17, and with a mean phonon of 82 meV the length √(ħ/2mω) is 5.5 Å. That is only a few atomic spacings, so the model's values are rough. The polaron is bound by 97.4 meV, and its mass is 1.9. By direction and band, the masses run from about 0.17 to 7.9 or more, so one mass stands for them only roughly. The band is no ellipsoid, and by a rough estimate its warping could change the polaron's mass by a tenth to a fifth.", "Each band within 0.12 eV of an edge is calculated out to 0.4 Å⁻¹ from it, and interpolated smoothly between the calculated directions. The conductivity mass is from the carriers' mean squared speed in those bands, by Boltzmann's weights. Their kT is set to two fifths of the phonons' energy, so that a parabolic band's current would be carried at that energy.", "For the coupling and the range of masses, a band is taken as a parabola in each direction, which understates α and the polaron's mass where it flattens further out. Where it doesn't reach the phonons' energy, the parabola is fitted where it comes nearest to that, and is rough. In the coupling, a split-off band counts by its Boltzmann factor at 300 K, or is left out if it's over 0.04 eV away and flat in some direction. A polaron's mass is the conductivity mass times the factor that Feynman's whole solution gives for the ellipsoid that best fits its band.", "With so narrow a calculated gap, ε∞ and a light band's mass can be far off, and the polarons' values with them.", "The remaining notes are on the crystal's structure and ground state.", "The crystal lies 21 meV per atom above another structure of this formula, one from the Materials Project in space group Pna2_1."]}, "run_times": {"this_property": ["r²SCAN DFPT Γ-point phonons, permittivity and Born charges with their ground state (8 atoms, 200 k-points, further k-points of its own for the field's response): 28 s on 16 vCPUs (AMD EPYC).", "r²SCAN single point with band energies (8 atoms, 75 k-points, bands at 49 k-points): 8 s on 4 vCPUs (AMD EPYC).", "r²SCAN single point with band energies (8 atoms, 75 k-points, bands at 169 k-points): 20 s on 4 vCPUs (Intel Xeon).", "Together these used 9.3 vCPU-minutes."]}}